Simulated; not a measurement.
{"formula": "AgNO2", "space_group": "C2", "property": "relaxed structure and formation energy", "method": {"name": "r²SCAN+rVV10", "program": "our DFT code", "known_error": "On layered crystals in our tests, it missed measured formation enthalpies by 0.08 eV per atom and volumes by 1.9% on average. Its competing phases and elements may have used any of our builds. Put on one zero, their energies agreed within 0.13 meV per atom in nine of ten, but about one magnetic run in fifty ended in another state."}, "notes": ["The hull is built from a list of measured and predicted phases of these elements, in the same method. Most of those were relaxed by a learned potential and then loosely by DFT, which in a few left the potential's cell as it was.", "In our tests the cohesive energies of 22 transition metals missed by 0.4 eV per atom on average, and a compound carries its elements' errors in proportion.", "The formation energy is relative to fcc Ag, N₂ molecules and O₂ molecules.", "r²SCAN+rVV10 puts Cu's and Ag's filled d levels too high, so such a compound's gap is typically 0.8 to 1.5 eV too narrow, and can close."], "structure": {"cell": {"a": 6.805, "b": 5.087, "c": 3.124, "beta": 109.82}, "sites": [["Ag", "2a", 0, 0.0443, 0], ["N", "2a", 0, 0.6039, 0], ["O", "4c", 0.1583, 0.4714, 0.2092]], "relaxed_in": "r²SCAN+rVV10", "before_relaxation": {"source": "a calculated one from the Materials Project", "space_group": "C2", "cell": {"a": 7.732, "b": 5.065, "c": 7.561, "beta": 118.99}, "sites": [["Ag", "4c", 0.2035, 0, 0.2135], ["N", "4c", 0.1799, 0.5753, 0.2448], ["O", "4c", 0.1083, 0.4714, 0.3442], ["O", "4c", 0.2435, 0.4205, 0.1551]]}}, "values": {"formation_energy_eV_per_atom": -0.186, "energy_above_hull_meV_per_atom": 102, "cohesive_energy_eV_per_atom": 3.6, "band_gap_eV": 1.43, "gap_is_direct": false, "least_direct_gap_eV": 1.95, "density_g_per_cm3": 5.02, "volume_Å3_per_atom": 12.72, "magnetic_order": "none", "dimensions_of_bonding": 3, "is_polar": true, "nearest_neighbours_Å": {"N–O": 1.25, "Ag–N": 2.24}, "neighbours": {"Ag": "1 N at 2.24 Å, 8 O at 2.41 to 3.10 Å and 2 Ag at 3.12 Å [1 more N at 2.85 Å]", "N": "2 O at 1.25 Å (115° apart) and 1 Ag at 2.24 Å", "O": "1 N at 1.25 Å and 3 Ag (1 at 2.41, 1 at 2.65 and 1 at 2.78 Å)"}, "lowest_mixture_of_other_formulas": [{"formula": "AgNO3", "space_group": "Pbca", "share_of_atoms": 0.781, "formation_energy_eV_per_atom": -0.34, "structure_is_from": "the Materials Project"}, {"formula": "Ag3O", "space_group": "P-31m", "share_of_atoms": 0.125, "formation_energy_eV_per_atom": -0.144, "structure_is_from": "the Materials Project"}, {"formula": "N2", "space_group": "P4_2/mnm", "share_of_atoms": 0.094, "formation_energy_eV_per_atom": -0.047, "structure_is_from": "the Materials Project"}], "energy_above_that_mixture_meV_per_atom": 102}, "measured": ["Measured on AgNO2 (Imm2): density 4453 kg/m³, or 4.453 g/cm³ (298 K).", "Measured on AgNO2 (orthorhombic, Imm2): density 4.453 g/cm³ (299 K).", "Measured on AgNO2 (Imm2): formation enthalpy -44.36 kJ/mol (298.15 K).", "Measured on AgNO2 (Imm2): formation enthalpy -10.77 kcal/mol (298 K).", "Measured on AgNO2 (Imm2): formation enthalpy -44.4 kJ/mol (298.15 K).", "Measured on AgNO2 (Imm2): volume 14.10 Å³/atom (diffraction)."], "repeats": [{"of": "relaxation and ground state", "report": ["VASP relaxed AgNO₂ again in r²SCAN+rVV10, from our DFT code's structure but with its own starting spins, with VASP's own PAW files and energies of the elements. Our DFT code's values are in brackets.", "It has space group C2, with a = 6.810 Å (6.805 Å), b = 5.083 Å (5.087 Å), c = 3.127 Å (3.124 Å), β = 109.87° (109.82°), and no atom shifted by more than 0.002 Å within the cell.", "Formation energy: −0.186 eV per atom (−0.186).", "Volume: 12.73 Å³ per atom (12.72).", "Gap: 1.43 eV (1.43)."], "run_times": {"this_calculation": ["The learned potential PET-OMat, finite-difference Hessian to precondition DFT's relaxation, 2 runs (4 atoms): 6 to 7 s each on 4 vCPUs (AMD EPYC)."]}}], "notes_on_the_results": {"notes": ["DFT reaches this structure both by itself and after a learned potential has taken the relaxation's first steps. No distortion of lower symmetry was looked for, except any that an order of spins or orbitals brings, so the crystal may be unstable against one.", "The crystal's relaxation began in space group C2 with 8 atoms in the primitive cell, and ended within 0.03 Å of a smaller cell in that group.", "Through its 8 O, Ag shares edges with 12 Ag. That count leaves out N.", "Another structure of this formula, a measured one (COD 2105346) in space group Imm2, lies 1 meV per atom above the crystal, which counts as a tie, and has nearly the same volume.", "No moments survive from a start with parallel spins.", "The band gap is indirect, from the zone-boundary point k = (1, 0, −0.5) to the zone-boundary point k = (0.5, 0.5, −0.5). The least direct gap lies at the zone-boundary point k = (1, 0, −0.5). Here k is in the reciprocal axes of the conventional cell."]}, "run_times": {"relaxation_and_ground_state": ["The learned potential PET-MAD, first guess at the structure, which DFT may not use (8 atoms): 17 s on 4 vCPUs (AMD EPYC).", "Our DFT code, r²SCAN+rVV10 single point, 3 runs (spin-polarised): from 11 s (4 atoms, 196 k-points) to 15 s (8 atoms, 98 k-points) on 4 vCPUs (AMD EPYC), summing to 39 s.", "Our DFT code, r²SCAN+rVV10 relaxation, 5 runs: from 8 s (4 atoms, 196 k-points, 2 steps) to 30 s (8 atoms, 98 k-points, 13 steps) on 4 vCPUs (AMD EPYC), summing to 84 s.", "Our DFT code, r²SCAN+rVV10 relaxation, 2 runs (2 steps): 6 s (4 atoms, 768 k-points) and 8 s (8 atoms, 405 k-points) on 16 vCPUs (AMD EPYC).", "Our DFT code, r²SCAN+rVV10 single point with band energies, 2 runs (4 atoms, 196 k-points): 7 s (bands at 41 k-points) and 10 s (bands at 303 k-points) on 4 vCPUs (AMD EPYC).", "Together these used 14 vCPU-minutes."]}}